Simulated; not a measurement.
{"formula": "TiCoBeGa", "space_group": "F-43m", "property": "spin–orbit splittings at the band edges", "method": {"name": "r²SCAN with spin–orbit coupling", "program": "dft", "known_error": "In our tests on 11 semiconductors with no atom heavier than tellurium, r²SCAN's split-off energies were typically 5% under the measured ones (in Carrier and Wei, arXiv:cond-mat/0403409), while its gaps are usually too narrow, and its spin splittings have had only one test against measurement (Sakano et al., arXiv:1205.3005)."}, "notes": ["The bands, and so the gap, were made self-consistent with spin–orbit coupling, with no atom moved.", "The remaining notes are on the crystal's structure and ground state.", "r²SCAN puts the magnetic metals Cr, Fe and Co too low in energy beside many of their compounds, so one that has been made can seem unstable, most of all where that element is among its competing phases.", "In an intermetallic compound, boride, carbide or silicide of a transition metal, the gap in r²SCAN can be too wide as well as too narrow."], "structure": {"cell": {"a": 5.725}, "sites": [["Ti", "4a", 0, 0, 0], ["Co", "4c", 0.25, 0.25, 0.25], ["Be", "4d", 0.75, 0.75, 0.75], ["Ga", "4b", 0.5, 0.5, 0.5]], "relaxed_in": "r²SCAN", "starting_structure": "a calculated one from the Open Quantum Materials Database"}, "values": {"r²SCAN_gap_without_the_coupling_eV": 0.48, "r²SCAN_gap_with_the_coupling_eV": 0.48, "valence_top_at": "L", "conduction_bottom_at": "X", "valence_spin_splitting_meV": 0, "valence_spin_splitting_coefficient_α_eV_Å": 0.06, "conduction_spin_splitting_meV": 0, "conduction_spin_splitting_coefficient_α_eV_Å": "under 0.05"}, "ground_state": {"method": "r²SCAN", "program": "dft", "energy_above_hull_meV_per_atom": 82, "magnetic_order": "none"}, "notes_on_the_results": {"notes": ["Without the coupling, neither edge is a threefold level that lies clear of the other bands, so no split-off energy is given.", "Spins at the valence edge: the band's two branches lie within 1 meV of each other. Near L they part by 2αk, with a linear coefficient α of 0.06 eV Å across [1 1 1] and next to nothing along it. The two branches carry next to no spin.", "Spins at the conduction edge: the band's two branches lie within 1 meV of each other. Near X they have no splitting that is linear in k, or one with a coefficient under 0.05 eV Å. The fit gives about 0.017, which is too small to be resolved here."]}, "run_times": {"this_property": ["r²SCAN+SOC single point with band energies (4 atoms, 7×7×7 k-mesh, with a search for the band edges over many further k-points): 12 s on 4 vCPUs (Intel Xeon)."]}}